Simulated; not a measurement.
{"series": "Ions by the loss of Me from SnMeₙF, in the gas", "what_changes": "the number of Me ligands, n", "about": "These values are gathered from the members' own records, and the series may have further members that aren't given here. A pair of members is compared in the methods that have both. The methods disagree on it if two put it in opposite orders, each by more than any stated margin, and it's otherwise too close to tell if one is within that margin. Signs are counted likewise. A percentage is null where the mean size is within the margin. Agreement between methods doesn't show that they're right.", "quantities": [{"quantity": "the threshold at 0 K of dissociative attachment, with the electron on what is lost, in eV", "methods_and_checks": ["A threshold is the least energy that an electron has to bring for the parts at rest, with no barrier or resonance calculated, and a negative one means that the step gives out energy. Single points in PySCF, in a triple-zeta basis with diffuse functions (quadruple zeta for CCSD(T)), on ωB97X-D3(BJ) structures, with a shared spin–orbit shift and, unless the value is vertical, zero-point energy. A member may never have been made. Each ion has the lowest form that any start reached. Other isomers weren't searched for, and may lie lower. Thresholds of attachment aren't checked against measurements."], "members": [{"member": "e⁻ + SnMeF → SnF + CH3⁻", "ωB97M-V": 2.37, "PBE0-D3(BJ)": 2.44, "r²SCAN-D4": 2.36, "B2GP-PLYP-D3(BJ)": 2.42, "CCSD(T)": 2.37}, {"member": "e⁻ + SnMe2F → SnMeF + CH3⁻", "ωB97M-V": 1.26, "PBE0-D3(BJ)": 1.42, "r²SCAN-D4": 1.4, "B2GP-PLYP-D3(BJ)": 1.27, "CCSD(T)": 1.22}, {"member": "e⁻ + SnMe3F → SnMe2F + CH3⁻", "ωB97M-V": 2.92, "PBE0-D3(BJ)": 2.95, "r²SCAN-D4": 2.8, "B2GP-PLYP-D3(BJ)": 2.95, "CCSD(T)": 2.96}], "agreement": {"margin": 0.05, "all methods": {"on_each_member's_sign": {"agree": 3, "disagree": 0}, "on_each_pair's_order": {"agree": 3, "disagree": 0}}, "PBE0-D3(BJ) against ωB97M-V": {"on_each_member's_sign": {"agree": 3, "disagree": 0}, "on_each_pair's_order": {"agree": 3, "disagree": 0}, "mean_difference": 0.0867, "mean_absolute_difference_as_percent_of_the_mean_size": 4.0, "mean_absolute_difference_in_changes_between_members_as_percent_of_their_mean_size": 7.8}, "r²SCAN-D4 against ωB97M-V": {"on_each_member's_sign": {"agree": 3, "disagree": 0}, "on_each_pair's_order": {"agree": 3, "disagree": 0}, "mean_difference": 0.00333, "mean_absolute_difference_as_percent_of_the_mean_size": 4.1, "mean_absolute_difference_in_changes_between_members_as_percent_of_their_mean_size": 15.7}, "B2GP-PLYP-D3(BJ) against ωB97M-V": {"on_each_member's_sign": {"agree": 3, "disagree": 0}, "on_each_pair's_order": {"agree": 3, "disagree": 0}, "mean_difference": 0.03, "mean_absolute_difference_as_percent_of_the_mean_size": 1.4, "mean_absolute_difference_in_changes_between_members_as_percent_of_their_mean_size": 2.4}, "CCSD(T) against ωB97M-V": {"on_each_member's_sign": {"agree": 3, "disagree": 0}, "on_each_pair's_order": {"agree": 3, "disagree": 0}, "mean_difference": 0.0, "mean_absolute_difference_as_percent_of_the_mean_size": 1.2, "mean_absolute_difference_in_changes_between_members_as_percent_of_their_mean_size": 4.8}}}, {"quantity": "the threshold at 0 K of dissociative ionisation, in eV", "methods_and_checks": ["A threshold is the least energy that an electron has to bring for the parts at rest, with no barrier or resonance calculated, and a negative one means that the step gives out energy. Single points in PySCF, in a triple-zeta basis with diffuse functions (quadruple zeta for CCSD(T)), on ωB97X-D3(BJ) structures, with a shared spin–orbit shift and, unless the value is vertical, zero-point energy. A member may never have been made. Each ion has the lowest form that any start reached. Other isomers weren't searched for, and may lie lower. The check that follows covers only the members that are marked as within it. On 16 measured thresholds of dissociative ionisation (of halomethanes, three hydrides and three carbonyls), ωB97M-V is off by a mean of 0.25 eV (2.1%), which passes the limit of 3% that was set beforehand, as do its trends."], "members": [{"member": "e⁻ + SnMeF → SnF⁺ + CH3 + 2 e⁻", "ωB97M-V": 9.65, "PBE0-D3(BJ)": 9.65, "r²SCAN-D4": 9.57, "B2GP-PLYP-D3(BJ)": 9.58, "CCSD(T)": 9.66}, {"member": "e⁻ + SnMe2F → SnMeF⁺ + CH3 + 2 e⁻", "ωB97M-V": 9.99, "PBE0-D3(BJ)": 9.91, "r²SCAN-D4": 9.77, "B2GP-PLYP-D3(BJ)": 9.86, "CCSD(T)": 10.0}, {"member": "e⁻ + SnMe3F → SnMe2F⁺ + CH3 + 2 e⁻", "ωB97M-V": 10.04, "PBE0-D3(BJ)": 9.93, "r²SCAN-D4": 9.81, "B2GP-PLYP-D3(BJ)": 9.95, "CCSD(T)": 10.09}], "agreement": {"margin": 0.05, "all methods": {"on_each_member's_sign": {"agree": 3, "disagree": 0}, "on_each_pair's_order": {"agree": 2, "disagree": 0, "too_close_to_tell": 1}}, "PBE0-D3(BJ) against ωB97M-V": {"on_each_member's_sign": {"agree": 3, "disagree": 0}, "on_each_pair's_order": {"agree": 2, "disagree": 0, "too_close_to_tell": 1}, "mean_difference": -0.0633, "mean_absolute_difference_as_percent_of_the_mean_size": 0.6, "mean_absolute_difference_in_changes_between_members_as_percent_of_their_mean_size": 28.2}, "r²SCAN-D4 against ωB97M-V": {"on_each_member's_sign": {"agree": 3, "disagree": 0}, "on_each_pair's_order": {"agree": 2, "disagree": 0, "too_close_to_tell": 1}, "mean_difference": -0.177, "mean_absolute_difference_as_percent_of_the_mean_size": 1.8, "mean_absolute_difference_in_changes_between_members_as_percent_of_their_mean_size": 38.5}, "B2GP-PLYP-D3(BJ) against ωB97M-V": {"on_each_member's_sign": {"agree": 3, "disagree": 0}, "on_each_pair's_order": {"agree": 2, "disagree": 0, "too_close_to_tell": 1}, "mean_difference": -0.0967, "mean_absolute_difference_as_percent_of_the_mean_size": 1.0, "mean_absolute_difference_in_changes_between_members_as_percent_of_their_mean_size": 15.4}, "CCSD(T) against ωB97M-V": {"on_each_member's_sign": {"agree": 3, "disagree": 0}, "on_each_pair's_order": {"agree": 2, "disagree": 0, "too_close_to_tell": 1}, "mean_difference": 0.0233, "mean_absolute_difference_as_percent_of_the_mean_size": 0.2, "mean_absolute_difference_in_changes_between_members_as_percent_of_their_mean_size": 10.3}}}, {"quantity": "the threshold at 0 K of dissociative attachment, with the electron on what remains, in eV", "methods_and_checks": ["A threshold is the least energy that an electron has to bring for the parts at rest, with no barrier or resonance calculated, and a negative one means that the step gives out energy. Single points in PySCF, in a triple-zeta basis with diffuse functions (quadruple zeta for CCSD(T)), on ωB97X-D3(BJ) structures, with a shared spin–orbit shift and, unless the value is vertical, zero-point energy. A member may never have been made. Each ion has the lowest form that any start reached. Other isomers weren't searched for, and may lie lower. Thresholds of attachment aren't checked against measurements."], "members": [{"member": "e⁻ + SnMeF → SnF⁻ + CH3", "ωB97M-V": 1.37, "PBE0-D3(BJ)": 1.21, "r²SCAN-D4": 1.01, "B2GP-PLYP-D3(BJ)": 1.32, "CCSD(T)": 1.31}, {"member": "e⁻ + SnMe2F → SnMeF⁻ + CH3", "ωB97M-V": 0.43, "PBE0-D3(BJ)": 0.4, "r²SCAN-D4": 0.26, "B2GP-PLYP-D3(BJ)": 0.35, "CCSD(T)": 0.36}, {"member": "e⁻ + SnMe3F → SnMe2F⁻ + CH3", "ωB97M-V": 0.86, "PBE0-D3(BJ)": 0.86, "r²SCAN-D4": 0.65, "B2GP-PLYP-D3(BJ)": 0.79, "CCSD(T)": 0.84}], "agreement": {"margin": 0.05, "all methods": {"on_each_member's_sign": {"agree": 3, "disagree": 0}, "on_each_pair's_order": {"agree": 3, "disagree": 0}}, "PBE0-D3(BJ) against ωB97M-V": {"on_each_member's_sign": {"agree": 3, "disagree": 0}, "on_each_pair's_order": {"agree": 3, "disagree": 0}, "mean_difference": -0.0633, "mean_absolute_difference_as_percent_of_the_mean_size": 7.1, "mean_absolute_difference_in_changes_between_members_as_percent_of_their_mean_size": 17.0}, "r²SCAN-D4 against ωB97M-V": {"on_each_member's_sign": {"agree": 3, "disagree": 0}, "on_each_pair's_order": {"agree": 3, "disagree": 0}, "mean_difference": -0.247, "mean_absolute_difference_as_percent_of_the_mean_size": 27.8, "mean_absolute_difference_in_changes_between_members_as_percent_of_their_mean_size": 20.2}, "B2GP-PLYP-D3(BJ) against ωB97M-V": {"on_each_member's_sign": {"agree": 3, "disagree": 0}, "on_each_pair's_order": {"agree": 3, "disagree": 0}, "mean_difference": -0.0667, "mean_absolute_difference_as_percent_of_the_mean_size": 7.5, "mean_absolute_difference_in_changes_between_members_as_percent_of_their_mean_size": 3.2}, "CCSD(T) against ωB97M-V": {"on_each_member's_sign": {"agree": 3, "disagree": 0}, "on_each_pair's_order": {"agree": 3, "disagree": 0}, "mean_difference": -0.05, "mean_absolute_difference_as_percent_of_the_mean_size": 5.6, "mean_absolute_difference_in_changes_between_members_as_percent_of_their_mean_size": 5.3}}}]}